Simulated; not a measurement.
{"formula": "ScNbAl2", "space_group": "P4/mmm", "property": "orbital make-up of the electronic states", "method": {"name": "r²SCAN, with Löwdin's projections of the states", "program": "our DFT code", "known_error": "In our tests on 61 crystals, our DFT code and VASP agreed within 0.05 eV on a centre and 1 point on a share nine times in ten, but another choice of orbitals often changes a share by 10 to 60% of itself, and typically moves a centre by 0.1 eV, or by 0.3 for an early metal's d and 0.7 for a metal's p."}, "notes": ["Our DFT code projects the states on free atoms' orbitals, made orthogonal by Löwdin's method, and our own script averages over energy, so counts and shares are approximate.", "A shell's centre is the mean energy of the middle 80% of its filled states, over all its element's atoms, and its marks are the means around their 10% and 90% points. Its count includes its share of the bonds, so a formally empty shell has one too.", "Energies are from the Fermi level, and states are counted down to −17 eV. A shell may have gaps between its marks, so its centre is a mean and needn't be a level. Weight in a distant band can pull a mark far out, and the centre too.", "Densities of states are of both spins, and are converged to about 5%, except beside narrow peaks and in dips. Those at the Fermi level are averaged over about 0.1 eV, so beside a steep edge they take in its tail.", "The rest of the states lies in shells that aren't named, such as most elements' outer s, or in no orbital, as between the atoms. Most metals' empty p shells aren't projected on, so their neighbours' counts and shares take in part of that weight.", "The d shell of Sc is wide enough to take in part of the neighbours' states, so its weight in the filled states and at the Fermi level can be too high."], "structure": {"cell": {"a": 4.155, "c": 4.097}, "sites": [["Sc", "1a", 0, 0, 0], ["Nb", "1c", 0.5, 0.5, 0], ["Al", "2e", 0, 0.5, 0.5]], "relaxed_in": "r²SCAN", "starting_structure": "a calculated one from the Alexandria database"}, "values": {"filled_shells": {"Sc 3d": {"electrons_per_atom": 1.9, "centre_eV": -1.72, "lower_mark_eV": -4.8, "upper_mark_eV": -0.2}, "Nb 4d": {"electrons_per_atom": 4.5, "centre_eV": -1.81, "lower_mark_eV": -4.4, "upper_mark_eV": -0.4}, "Al 3p": {"electrons_per_atom": 2.2, "centre_eV": -2.93, "lower_mark_eV": -6.3, "upper_mark_eV": -0.9}}, "states_at_the_fermi_level_per_eV_per_atom": 0.72, "mean_states_per_eV_per_atom_in_ranges_from_the_fermi_level": {"−1.5 to 0 eV": 0.63, "−0.3 to 0 eV": 0.7, "0 to 0.3 eV": 0.66, "0 to 1.5 eV": 0.67}, "shares_at_the_fermi_level_percent": {"Nb 4d": 37, "Sc 3d": 31, "Al 3p": 25, "the rest": 8}, "states_at_the_fermi_level_per_eV_per_atom_of_its_element": {"Sc 3d": 0.9, "Nb 4d": 1.06, "Al 3p": 0.36}}, "ground_state": {"method": "r²SCAN", "program": "our DFT code", "energy_above_hull_meV_per_atom": 107, "magnetic_order": "none"}, "notes_on_the_results": {"notes": ["Within 1.5 eV of the Fermi level the density of states, per eV and atom and averaged over about 0.1 eV, is highest (0.99) at +1.40 eV. Within 1.5 eV of the Fermi level it is lowest (0.43) at −1.35 eV."]}, "run_times": {"this_property": ["Our DFT code, r²SCAN single point with density of states (4 atoms, 9×9×9 k-mesh, 16×16×16 k-mesh for the density of states): 30 s on 4 vCPUs (Intel Xeon)."]}}